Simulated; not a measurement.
{"formula": "Sr2MgAu", "space_group": "Amm2", "property": "Mössbauer parameters", "of": {"nucleus": "197Au"}, "method": {"name": "r²SCAN", "program": "dft", "known_error": "Those of linear gold(I) were 11 to 38% too small, and those of square-planar gold(III) up to 1.9 mm/s off, most of all where the measured one is near zero."}, "notes": ["Spin–orbit coupling is left out, which can move the gradients at and beside Au. In our tests it moved some heavy elements' by next to nothing, and Bi's in Bi₂Se₃ by over half.", "The line was fitted to shifts from −1.47 to +2.45 mm/s, so one outside that range may be further off."], "values": {"sites": {"Au": {"isomer_shift_mm_per_s": null, "quadrupole_splitting_mm_per_s": 1.12, "Vzz_1e21_V_per_m2": 10.3, "asymmetry": 0.43, "Vzz_axis": "along b"}}}, "structure": {"cell": {"a": 4.619, "b": 4.782, "c": 12.22}, "sites": [["Sr", "2a", 0, 0, 0], ["Sr", "2b", 0.5, 0, 0.2912], ["Mg", "2a", 0, 0, 0.6981], ["Au", "2b", 0.5, 0, 0.5783]], "relaxed_in": "r²SCAN", "starting_structure": "a calculated one from the Alexandria database"}, "ground_state": {"method": "r²SCAN", "program": "dft", "energy_above_hull_meV_per_atom": 66, "magnetic_order": "none"}, "notes_on_the_results": {"notes": ["The parameters are for atoms at rest. Velocities are for the γ ray of 77.3 keV. The splitting has the sign of eQVzz, for the ground level's tabulated quadrupole moment Q of +547 mb (Stone, IAEA, INDC(NDS)-0833, 2021).", "At Au the isomer shift comes out as +6.17 mm/s.", "By Löwdin's projections in the DFT code, Au's d orbitals hold 9.75 electrons, and dxy + dx²−y² − (dxz + dyz)/2 − dz² is 0.00, with z along the axis of Vzz. These counts move charge from anions to cations, so they compare only between sites with like neighbours, and to about 0.03 electron. A positive imbalance makes Vzz more positive, but uneven p orbitals, which aren't counted, often outweigh it.", "The isomer shift is against a source in Pt, from the density at the nucleus by a straight line that is fitted to the measured shifts of 12 sites. It misses those by nearly a fifth of their range, so the shift isn't given as a value."]}, "run_times": {"this_property": ["r²SCAN single point with electric field gradients (4 atoms, 7,776 k-points): 2.0 min on 4 vCPUs (Intel Xeon).", "r²SCAN single point with electric field gradients on a coarser k-mesh as a check (4 atoms, 2,880 k-points): 79 s on 4 vCPUs (Intel Xeon).", "r²SCAN single point (4 atoms, 1,600 k-points): 41 s on 4 vCPUs (AMD EPYC).", "Together these used 16 vCPU-minutes."]}}